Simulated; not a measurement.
{"property": "core-level binding energies and their shifts (XPS)", "surface": "bare TiN(100)", "species": "What this step leaves on the surface.", "step": "Dissociative adsorption, on bare TiN(100): SiMe₂(NMe₂)₂ dissociates at its bond to NMe₂", "equation": "SiMe₂(NMe₂)₂ → SiMe₂(NMe₂)* + NMe₂*", "notation": "A star marks what is bound to the surface. Me is methyl and NMe₂ is dimethylamido.", "molecules": ["SiMe₂(NMe₂)₂, bis(dimethylamino)dimethylsilane"], "structure_from": "r²SCAN+rVV10 in our DFT code relaxed it, after a search with a learned potential. Nothing here shows that the step occurs, and the product may have lower forms.", "series": ["Core levels after a step on several surfaces: SiMe₂(NMe₂)₂ dissociates at its bond to NMe₂, changing the surface", "Core levels after a step on bare TiN(100): a precursor of Si dissociates at its bond to NMe₂, changing the rest of the precursor"], "slab": "The slab was cut from the bulk crystal, with 4 atomic layers. The lowest 2 are held at the bulk's places. Here its cell has 52 Ti, 54 N, Si, 6 C and 18 H in all, on 1.16 nm², which makes 0.86 of the added species per nm².", "definition": "A binding energy is the energy that takes one electron out of that atom's core shell, with the other electrons relaxed and the nuclei held, as in the main line of an X-ray photoelectron spectrum (XPS). It counts from the Fermi level. For a shift from a gas, the clean face's work function is added. A shift is this line less the other, so that a positive one is a higher binding energy. Its initial-state part is the change in the depth of the shell's Kohn–Sham level without a hole, and its final-state part is the rest, which is negative where the hole is better screened. Satellites, multiplets and vibrations are left out.", "method": "Plane-wave PAW DFT in VASP 6.6.1, in r²SCAN, RPBE and PBEsol, all on that one structure, with a cutoff of 450 eV, real-space projectors, Gaussian smearing of 0.15 eV, a Γ-centred 3×3 mesh, and the Coulomb kernel cut off across the vacuum. The PAW files are Ti_sv, N_GW, Si_GW, C and H. Each energy is the difference of two self-consistent total energies, with and without the hole (ΔSCF). The hole is spherical and has no spin, and the rest of the core is frozen. The runs have no spin. The electron goes to the Fermi level. Our own classical correction, for a charge and its mirror image with the calculated dipole, takes out the repulsion of the hole's periodic images. Charges are Bader's, from critic2, and count the hole's own. They're only a rough guide to a shift, since a hole makes its atom's basin swell, and the border between two atoms of one element moves easily. So a species' gain of Bader electrons overstates what the hole draws from the slab, most of all where its atom is bonded to the surface. A bond here is a distance within about 0.4 Å of the sum of two covalent radii. For H that is 0.3 Å, so a line's fragment may be named without an H that bridges to the surface.", "scale": "The calculation gives only differences, so each functional is made to match one measured line of each element, which no shift depends on: Si 2p3/2 at 107.1 eV in SiH4 gas (our estimate from the 107.3 eV that Ozaki et al., 2016 give for Si 2p, which we take for the doublet's centre); N 1s at 405.52 eV in NH3 gas (as given by Jana and Herbert, 2023); C 1s at 290.84 eV in CH4 gas (as given by Wang and Chong, 2025); Ti 2p3/2 at 453.8 eV from the Fermi level in titanium (as given by the X-Ray Data Booklet).", "known_errors": "Our lab check was on faces of metals, clean and with atoms or small molecules. r²SCAN missed 19 measured shifts of the substrate's own top atoms by 0.07 eV on average, or 20% of their mean size (RPBE by 0.06 eV and PBEsol by 0.06 eV), and by 0.1 at most, and had the right sign in 15 of the 15 of 0.2 eV or more. It missed 34 binding energies by 0.20 eV on average, or 0.05% (RPBE by 0.26 eV and PBEsol by 0.27 eV), and by 0.7 at most. In a change of those from one species or surface to another it missed by 0.29 eV, or 23% of the changes' mean size. That met our own marks. It had no case like this one, with such a species on this sort of substrate, so these values' errors may be larger. The scale of Ti is set in a metallic crystal, and carries over to other materials less well. On such scales r²SCAN's binding energies of gases were off from measurements by -0.1 to +0.1 eV for Sn, -1.2 to -0.3 eV for Ti, -1.1 to -0.3 eV for Cr, +0.3 to +0.4 eV for Fe and +0.2 to +0.9 eV for Co (at most 0.3%), and no other element was tested. A distance between such a line and another element's has that error too, and shifts between like compounds should be surer. On the molecules by which we chose the PAW files, r²SCAN's shifts differed on average from those of all-electron PySCF, whose whole core relaxes, by 0.18 eV for Si (7%; 6 molecules; 0.11 eV in the final-state part alone), 0.04 eV for N (1%; 8 molecules; 0.02 eV in the final-state part alone), 0.05 eV for C (1%; 10 molecules; 0.03 eV in the final-state part alone) and 0.09 eV for Ti (3%; 3 molecules; 0.10 eV in the final-state part alone). In tests on Al, Cu or Ru, a line moved by 0.02 eV on average and 0.07 at most with the holes twice as far apart, at the same coverage (6 holes, in PBEsol); by 0.01 eV on average and 0.02 at most with a finer k-mesh (6 holes, in PBEsol); by 0.04 eV on average and 0.14 at most with a cutoff of 600 eV and exact projectors (6 holes, in r²SCAN). At the top of a tall species the holes' distance moved one by 0.11 eV. No thicker slab of a metal was tested. No shift of a surface species from a free molecule was checked against measurements, and such a one also has the error of the face's vacuum level. The lines are for this coverage, and include the field of the species in the other cells. In three PBEsol tests outside metals, a quarter of the coverage moved a line by 0.14 to 0.37 eV, or 14 to 27% of the species' change to the vacuum level. A line also depends on its structure: bonds 0.02 Å shorter moved one molecule's Hf 4f by 0.22 eV.", "substrate": {"about": "Its own lines are of a hole in a supercell of 128 atoms of the bulk crystal, at the slab's calculated lattice. The scales' crystals have lattices of their own, so even a pure metal's line can differ a little from the one that sets its scale.", "binding_energy_eV": {"Ti 2p3/2": {"r²SCAN": 454.73, "RPBE": 454.75, "PBEsol": 454.76}, "N 1s": {"r²SCAN": 397.22, "RPBE": 397.22, "PBEsol": 397.43}}, "clean_face's_work_function_eV": {"r²SCAN": 2.71, "RPBE": 2.63, "PBEsol": 2.91}, "work_function_with_the_species_in_r²SCAN_eV": 2.93}, "lines": [{"line": "Si 2p3/2", "atom": "Si1", "which_is": "Si in C4H12NSi, bonded to N and 2 C, and to Ti of the surface", "atoms_like_it_with_itself": 1, "bond_lengths_ang": {"N": [1.89], "C": [1.9, 1.91], "surface Ti": [2.61]}, "height_over_the_clean_face's_outermost_heavy_atom_ang": 2.4, "doubt": "With a hole in every cell the work function is under 2 eV, so the species probably draws too many electrons. In one such test, putting the holes twice as far apart cut those by 30%, and the line by 0.11 eV.", "binding_energy_eV": {"r²SCAN": 100.08, "RPBE": 100.05, "PBEsol": 100.06}, "shifts": [{"from": "free SiMe2(NMe2)2's Si bonded to 2 N and 2 C", "eV": {"r²SCAN": -3.16, "RPBE": -3.18, "PBEsol": -2.94}, "initial-state_part_in_r²SCAN_eV": -0.74, "final-state_part_in_r²SCAN_eV": -2.42}], "in_r²SCAN": {"bader_charge_without_and_with_the_hole_e": [1.72, 1.24], "species'_gain_of_bader_electrons_with_the_hole": 0.65, "correction_for_the_hole's_images_already_included_eV": -0.05}}, {"line": "N 1s", "atom": "N2", "which_is": "N in C2H6N, bonded to 2 C, and to Ti of the surface", "atoms_like_it_with_itself": 1, "bond_lengths_ang": {"C": [1.44, 1.44], "surface Ti": [1.95]}, "height_over_the_clean_face's_outermost_heavy_atom_ang": 2.1, "binding_energy_eV": {"r²SCAN": 397.85, "RPBE": 397.81, "PBEsol": 397.92}, "shifts": [{"from": "the substrate's own line", "eV": {"r²SCAN": 0.63, "RPBE": 0.59, "PBEsol": 0.49}, "initial-state_part_in_r²SCAN_eV": -0.35, "final-state_part_in_r²SCAN_eV": 0.98}, {"from": "free SiMe2(NMe2)2's N bonded to 2 C and Si", "eV": {"r²SCAN": -3.1, "RPBE": -3.16, "PBEsol": -2.98}, "initial-state_part_in_r²SCAN_eV": -0.44, "final-state_part_in_r²SCAN_eV": -2.66}], "in_r²SCAN": {"bader_charge_without_and_with_the_hole_e": [-1.22, -1.19], "species'_gain_of_bader_electrons_with_the_hole": 0.56, "correction_for_the_hole's_images_already_included_eV": -0.03}}, {"line": "C 1s", "atom": "C3", "which_is": "C in C4H12NSi, bonded to 3 H and N", "atoms_like_it_with_itself": 2, "bond_lengths_ang": {"H": [1.09, 1.09, 1.1], "N": [1.47]}, "height_over_the_clean_face's_outermost_heavy_atom_ang": 2.8, "doubt": "With a hole in every cell the work function is under 2 eV, so the species probably draws too many electrons. In one such test, putting the holes twice as far apart cut those by 30%, and the line by 0.11 eV.", "binding_energy_eV": {"r²SCAN": 286.49, "RPBE": 286.38, "PBEsol": 286.29}, "shifts": [{"from": "free SiMe2(NMe2)2's C bonded to 3 H and N", "eV": {"r²SCAN": -1.84, "RPBE": -1.96, "PBEsol": -1.82}, "initial-state_part_in_r²SCAN_eV": 0.12, "final-state_part_in_r²SCAN_eV": -1.96}], "in_r²SCAN": {"bader_charge_without_and_with_the_hole_e": [0.33, -0.8], "species'_gain_of_bader_electrons_with_the_hole": 0.5, "correction_for_the_hole's_images_already_included_eV": -0.04}}, {"line": "N 1s", "atom": "N4", "which_is": "N in C4H12NSi, bonded to 2 C and Si, and to Ti of the surface", "atoms_like_it_with_itself": 1, "bond_lengths_ang": {"C": [1.47, 1.47], "Si": [1.89], "surface Ti": [2.32]}, "height_over_the_clean_face's_outermost_heavy_atom_ang": 2.3, "doubt": "With a hole in every cell the work function is under 2 eV, so the species probably draws too many electrons. In one such test, putting the holes twice as far apart cut those by 30%, and the line by 0.11 eV.", "binding_energy_eV": {"r²SCAN": 399.51, "RPBE": 399.44, "PBEsol": 399.51}, "shifts": [{"from": "the substrate's own line", "eV": {"r²SCAN": 2.29, "RPBE": 2.22, "PBEsol": 2.08}, "initial-state_part_in_r²SCAN_eV": 0.8, "final-state_part_in_r²SCAN_eV": 1.49}, {"from": "free SiMe2(NMe2)2's N bonded to 2 C and Si", "eV": {"r²SCAN": -1.44, "RPBE": -1.54, "PBEsol": -1.4}, "initial-state_part_in_r²SCAN_eV": 0.71, "final-state_part_in_r²SCAN_eV": -2.15}], "in_r²SCAN": {"bader_charge_without_and_with_the_hole_e": [-1.43, -1.28], "species'_gain_of_bader_electrons_with_the_hole": 0.5, "correction_for_the_hole's_images_already_included_eV": -0.05}}, {"line": "C 1s", "atom": "C5", "which_is": "C in C4H12NSi, bonded to 3 H and Si", "atoms_like_it_with_itself": 2, "bond_lengths_ang": {"H": [1.09, 1.09, 1.1], "Si": [1.9]}, "height_over_the_clean_face's_outermost_heavy_atom_ang": 4.0, "doubt": "With a hole in every cell the work function is under 2 eV, so the species probably draws too many electrons. In one such test, putting the holes twice as far apart cut those by 30%, and the line by 0.11 eV.", "binding_energy_eV": {"r²SCAN": 284.79, "RPBE": 284.72, "PBEsol": 284.69}, "shifts": [{"from": "free SiMe2(NMe2)2's C bonded to 3 H and Si", "eV": {"r²SCAN": -2.08, "RPBE": -2.2, "PBEsol": -2.04}, "initial-state_part_in_r²SCAN_eV": -0.37, "final-state_part_in_r²SCAN_eV": -1.71}], "in_r²SCAN": {"bader_charge_without_and_with_the_hole_e": [-0.7, -1.35], "species'_gain_of_bader_electrons_with_the_hole": 0.63, "range_of_the_like_atoms'_initial-state_shifts_from_this_one_eV": [0.0, 0.2], "correction_for_the_hole's_images_already_included_eV": -0.09}}, {"line": "C 1s", "atom": "C6", "which_is": "C in C2H6N, bonded to 3 H and N", "atoms_like_it_with_itself": 2, "bond_lengths_ang": {"H": [1.1, 1.1, 1.11], "N": [1.44]}, "height_over_the_clean_face's_outermost_heavy_atom_ang": 2.9, "doubt": "With a hole in every cell the work function is under 2 eV, so the species probably draws too many electrons. In one such test, putting the holes twice as far apart cut those by 30%, and the line by 0.11 eV.", "binding_energy_eV": {"r²SCAN": 286.15, "RPBE": 286.06, "PBEsol": 285.98}, "shifts": [{"from": "free SiMe2(NMe2)2's C bonded to 3 H and N", "eV": {"r²SCAN": -2.18, "RPBE": -2.27, "PBEsol": -2.13}, "initial-state_part_in_r²SCAN_eV": -0.13, "final-state_part_in_r²SCAN_eV": -2.05}], "in_r²SCAN": {"bader_charge_without_and_with_the_hole_e": [0.41, -0.75], "species'_gain_of_bader_electrons_with_the_hole": 0.55, "correction_for_the_hole's_images_already_included_eV": -0.04}}, {"line": "Ti 2p3/2", "atom": "Ti7", "which_is": "surface Ti bonded to 5 N, and to Si of the species", "atoms_like_it_with_itself": 1, "bond_lengths_ang": {"N": [2.1, 2.13, 2.13, 2.14, 2.16], "species Si": [2.61]}, "height_over_the_clean_face's_outermost_heavy_atom_ang": 0.0, "binding_energy_eV": {"r²SCAN": 454.78, "RPBE": 454.74, "PBEsol": 454.71}, "shifts": [{"from": "the substrate's own line", "eV": {"r²SCAN": 0.06, "RPBE": -0.02, "PBEsol": -0.05}, "initial-state_part_in_r²SCAN_eV": -0.01, "final-state_part_in_r²SCAN_eV": 0.07}], "in_r²SCAN": {"bader_charge_without_and_with_the_hole_e": [1.79, 1.4], "correction_for_the_hole's_images_already_included_eV": 0.0}}, {"line": "Ti 2p3/2", "atom": "Ti8", "which_is": "surface Ti bonded to 5 N, and to N of the species", "atoms_like_it_with_itself": 2, "bond_lengths_ang": {"N": [2.12, 2.12, 2.12, 2.12, 2.13], "species N": [2.32]}, "height_over_the_clean_face's_outermost_heavy_atom_ang": 0.0, "binding_energy_eV": {"r²SCAN": 454.99, "RPBE": 454.96, "PBEsol": 454.96}, "shifts": [{"from": "the substrate's own line", "eV": {"r²SCAN": 0.26, "RPBE": 0.21, "PBEsol": 0.2}, "initial-state_part_in_r²SCAN_eV": 0.36, "final-state_part_in_r²SCAN_eV": -0.1}], "in_r²SCAN": {"bader_charge_without_and_with_the_hole_e": [1.89, 1.51], "range_of_the_like_atoms'_initial-state_shifts_from_this_one_eV": [0.0, 0.11], "correction_for_the_hole's_images_already_included_eV": 0.0}}], "agreement_of_the_functionals": {"shifts_whose_sign_they_agree_on": 9, "shifts_whose_sign_they_disagree_on": 0, "other_shifts_within_0.1_eV_of_zero_in_one_or_more": 1, "their_mean_span": "0.15 eV, or 9% of the shifts' mean size"}, "clean_face's_top_atoms'_binding_energies_in_r²SCAN_eV": ["N bonded to 5 Ti, 0.0 Å deep: 396.83", "Ti bonded to 5 N, 0.2 Å deep: 454.80", "N bonded to 6 Ti, 2.2 Å deep: 397.44", "Ti bonded to 6 N, 2.2 Å deep: 454.55"], "structure": {"about": "In Å, with z along the outward normal. The atoms with lines are numbered, and the rest of the species and the slab's nearest atoms follow.", "cell_ang": [[10.77, 0.0, 0.0], [0.0, 10.77, 0.0], [0.0, 0.0, 22.0]], "atoms": ["Si1 0.00 0.00 0.00", "N2 -3.45 1.86 -0.31", "C3 0.84 -2.61 0.36", "N4 1.34 -1.32 -0.16", "C5 -0.98 -0.47 1.56", "C6 -4.32 1.00 0.44", "Ti7 -0.89 0.17 -2.45", "Ti8 1.62 -1.48 -2.46", "H -0.34 -0.62 2.44", "H -1.64 0.37 1.78", "H -1.61 -1.35 1.44", "C 0.89 1.58 0.59", "H 0.12 2.36 0.68", "H 1.66 1.95 -0.10", "H 1.37 1.48 1.57", "C -2.98 2.97 0.47", "H -5.34 1.41 0.55", "H -4.42 0.02 -0.05", "H -3.93 0.80 1.45", "H -2.61 2.65 1.46", "H -3.75 3.74 0.65", "H -2.14 3.47 -0.03", "C 2.59 -1.01 0.55", "H -0.13 -2.84 -0.08", "H 0.72 -2.58 1.45", "H 1.55 -3.41 0.11", "H 3.01 -0.08 0.19", "H 3.33 -1.80 0.38", "H 2.43 -0.93 1.63", "Ti -3.35 1.83 -2.26", "N -2.95 -0.25 -2.47", "N 1.61 -1.48 -4.58", "N 2.04 -3.56 -2.45", "N 1.23 0.60 -2.51", "N 3.70 -1.06 -2.45", "N -0.46 -1.92 -2.49", "N -1.28 2.26 -2.47", "N -0.87 0.17 -4.59", "Ti 5.76 -0.65 -2.60", "Ti 0.80 2.67 -2.59", "Ti -1.69 -6.45 -2.60", "Ti -0.04 -3.97 -2.60", "N 2.87 3.07 -2.44", "N 5.33 1.41 -2.49", "N -3.77 -6.85 -2.48", "Ti -2.92 -0.21 -4.61", "Ti 2.03 -3.53 -4.60", "Ti -0.44 -1.87 -4.59", "Ti 1.18 0.57 -4.60", "Ti 3.67 -1.07 -4.60", "Ti -2.53 -2.32 -2.60", "Ti 4.11 -3.14 -2.60", "Ti 3.28 1.00 -2.61"]}, "run_times": ["the ground state of a slab in VASP, in PBEsol and then RPBE and then r²SCAN (131 atoms): 2,870 s on 16 vCPUs (AMD EPYC).", "a core hole of a slab in VASP, in PBEsol and then RPBE and then r²SCAN, 8 runs (131 atoms): 2,268 to 5,895 s each on 16 vCPUs (AMD EPYC, Intel Xeon)."]}